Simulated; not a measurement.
{"formula": "NaMgIn(SO4)3", "space_group": "R3c", "property": "orbital make-up of the electronic states", "method": {"name": "r²SCAN, with Löwdin's projections of the states", "program": "our DFT code", "known_error": "In our tests on 61 crystals, our DFT code and VASP agreed within 0.05 eV on a centre and 1 point on a share nine times in ten, but another choice of orbitals often changes a share by 10 to 60% of itself, and typically moves a centre by 0.1 eV, or by 0.3 for an early metal's d and 0.7 for a metal's p."}, "notes": ["Our DFT code projects the states on free atoms' orbitals, made orthogonal by Löwdin's method, and our own script averages over energy, so counts and shares are approximate.", "A shell's centre is the mean energy of the middle 80% of its filled states, over all its element's atoms, and its marks are the means around their 10% and 90% points. Its count includes its share of the bonds, so a formally empty shell has one too.", "What a shell has below the lowest energy that is counted, as in the 2s bands of N, O and F, is left out, so its count can be short.", "Energies are from the valence-band top, and states are counted down to −12 eV, or −17 for In 5s. A shell may have gaps between its marks, so its centre is a mean and needn't be a level. Weight in a distant band can pull a mark far out, and the centre too.", "The shares of the highest filled and the lowest empty state are means over any states that are degenerate with them. Those within 0.3 eV can differ, since a flatter band nearby can outweigh that state.", "The rest of the states lies in shells that aren't named, such as most elements' outer s, or in no orbital, as between the atoms. Most metals' empty p shells aren't projected on, so their neighbours' counts and shares take in part of that weight.", "These states are calculated without spin–orbit coupling, which would split In 5p.", "The remaining notes are on the crystal's structure and ground state.", "The gap in r²SCAN is typically 20 to 30% too narrow, by our tests."], "values": {"filled_shells": {"In 5s": {"electrons_per_atom": 0.5, "centre_eV": -7.7, "lower_mark_eV": -10.2, "upper_mark_eV": -2.9}, "In 5p": {"electrons_per_atom": 0.8, "centre_eV": -6.18, "lower_mark_eV": -9.4, "upper_mark_eV": -2.5}, "S 3p": {"electrons_per_atom": 1.2, "centre_eV": -6.19, "lower_mark_eV": -7.3, "upper_mark_eV": -3.6}, "O 2p": {"electrons_per_atom": 4.9, "centre_eV": -2.9, "lower_mark_eV": -7.1, "upper_mark_eV": -0.5}}, "shares_within_0.3_eV_of_the_valence_band_top_percent": {"O 2p": 99, "the rest": 1}, "shares_within_0.3_eV_of_the_conduction_band_bottom_percent": {"In 5s": 51, "O 2p": 8, "S 3p": 6, "In 5p": 1, "the rest": 35}, "shares_of_the_highest_filled_state_percent": {"O 2p": 99, "the rest": 1}, "shares_of_the_lowest_empty_state_percent": {"In 5s": 50, "O 2p": 6, "S 3p": 6, "the rest": 38}}, "structure": {"cell": {"a": 8.697, "c": 22.217}, "sites": [["Na", "6a", 0, 0, -0.0007], ["Mg", "6a", 0, 0, 0.1443], ["In", "6a", 0, 0, 0.3486], ["S", "18b", 0.0037, 0.3004, 0.2468], ["O", "18b", 0.0043, 0.1859, 0.9132], ["O", "18b", 0.0028, 0.2001, 0.1942], ["O", "18b", 0.1303, 0.4476, 0.9704], ["O", "18b", 0.1677, 0.4731, 0.2485]], "relaxed_in": "r²SCAN", "starting_structure": "a calculated one from the Materials Project"}, "ground_state": {"method": "r²SCAN", "program": "our DFT code", "energy_above_hull_meV_per_atom": 0, "magnetic_order": "none"}, "run_times": {"this_property": ["Our DFT code, r²SCAN single point with density of states (36 atoms, 4×4×4 k-mesh, 8×8×8 k-mesh for the density of states): 2.2 min on 16 vCPUs (Intel Xeon)."]}}